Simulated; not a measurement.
{"property": "the formation energy and dipole of a step, from a vicinal face", "crystal": "fcc Co", "terrace": "(111)", "step": "the open step along [11-2]", "vicinal_face": "(243)", "PBEsol_sizes_ang": {"terraces' width": 7.34, "step's period": 4.24, "step's height": 2.0}, "series": ["The open step along [11-2] on fcc Co(111), by the terraces' width", "The open step along [11-2] between (111) terraces, on the (243) faces of fcc crystals, by the crystal"], "method": "Plane-wave PAW DFT in VASP 6.6.1, in r²SCAN+rVV10, PBEsol, RPBE and LDA, with the dataset Co (made for PBE), a cutoff of 400 eV and 0.3 eV of first-order Methfessel–Paxton smearing, from which the energies are extrapolated to none. In rVV10, b is 11.95. PBEsol relaxed the atoms, keeping their symmetry, until no force passed 0.008 eV/Å, with rough real-space projectors and 24 k-points in the whole zone. Each method's energy is a single point on that structure, stretched to the method's own bulk lattice, on 117 k-points in PBEsol and as dense a mesh in the others. Each slab's energy includes a small correction for the truncation of its Ewald sum. The runs began ferromagnetic, with collinear spins. There is no spin–orbit, zero-point or thermal term. No reconstruction was tried, though some real faces and edges have one.", "definitions": "A vicinal face is a regular staircase of terraces and steps, each one layer high. The step's energy is the face's energy less that of its terraces, for each period or length of step, so it includes the steps' interaction at this spacing. The terraces' part is read from a straight line through the energies of relaxed flat slabs of 4 to 13 layers, whose single points have 2025 k-points, at as many Co atoms for the area projected on the terrace. That fit, and the mean that gives the terrace's work function, weight the thicker slabs more. The dipole is the fall in the work function from the flat terrace's, times the face's area for each period of step and the vacuum's permittivity, and is positive with its positive end outward. Each slab was cut from the bulk crystal with a centre of inversion, so that its two faces are alike, and no atom is held. Lengths are in Å, and atoms are listed from the outermost in. Neighbours are those within 2.94 Å as cut. An atom's move and the mean change in its distances to them are from the slab as cut. Its d centre is the mean energy of its filled d states, relative to the Fermi level. Its moment is that within its PAW sphere.", "known_errors": "This method missed our check against 13 measured step energies, some of which are free energies at high temperature. r²SCAN+rVV10's median error was 17% (PBEsol 11%, LDA 14%, RPBE 41%), within our mark of 20%, but only 61% of clearly different pairs came in the right order, where we asked for 80%. Its eight values on Cu, Ag, Pt and Pb were all within 20%, and two on TiN(100) within 31%. On Nb(110) it was five times the measured value, whose surface probably held oxygen. Its dipoles were 28% under the measured one on Cu(111), and 76% under on Pt(111). In PBEsol tests, steps' energies on Cu(111), Cu(100), Ru(0001), Mo(110) and Ir(111) stayed within ±1.5% in slabs 16 to 24 Å thick. Al's were up to 17% higher at 18 Å than at 24 Å with a denser k-mesh and wider smearing, and their dipoles were up to 3.5 times as large, or of the other sign. From 24 to 36 Å, four of Al's then stayed within ±3%, though their dipoles still moved by 10 to 28%. One on Ir(110) varied by ±9% from 18 to 30 Å, one on Pb(100) by ±10% from 18 to 24 Å, and one on Pb(111) by ±13% from 18 to 36 Å. On wide terraces of Cu and Ag, a k-mesh 1.7 times as dense each way moved them by 1 to 3%. Relaxing in each method moved those on Cu, Ru, Mo and TiN(100) by at most 0.5%. None of 13 steps found a lower structure when shaken in a cell twice as long. For cobalt, r²SCAN+rVV10 may be unreliable. Unlike PBEsol, RPBE and the LDA, it puts the fcc crystal below the hcp one in our runs, and its energies of steps on fcc Co(100) are 53 to 71% above PBEsol's.", "step_energy_meV_per_period": {"r²SCAN+rVV10": 809, "PBEsol": 954, "RPBE": 764, "LDA": 1019}, "step_energy_meV_per_ang": {"r²SCAN+rVV10": 188.6, "PBEsol": 225.0, "RPBE": 175.5, "LDA": 242.9}, "agreement": "The methods agree on its sign, and their range is 29% of their mean.", "changes_in_PBEsol's_energy_per_period_in_numerical_checks": {"a slab about 13 Å thick in place of 18": "+0 meV (0%)", "a k-mesh about 1.25 times as coarse each way": "+1 meV (0%)", "the two flat slabs of the nearest thicknesses in place of the line through all": "-6 meV (1%)"}, "vicinal_face's_surface_energy_J_per_m2": {"r²SCAN+rVV10": 2.995, "PBEsol": 2.843, "RPBE": 2.131, "LDA": 3.105}, "vicinal_face's_work_function_eV": {"r²SCAN+rVV10": 4.74, "RPBE": 4.36}, "step_dipole_debye_per_period": {"r²SCAN+rVV10": 0.392, "RPBE": 0.407}, "left_out": "That work function and the dipole aren't given in PBEsol and LDA, where the runs met their tolerance on the energy before the densities had settled enough for those.", "in_PBEsol": {"missing_neighbours_per_period_beyond_the_terraces'": 4.0, "estimate_from_the_terrace's_energy_and_square_roots_of_neighbour_counts_meV_per_period": 1212, "fall_in_the_step's_energy_by_relaxation_meV_per_period": 63, "slab": {"face": "(243)", "atoms": {"Co": 54}, "thickness_in_the_terrace's_layers": 9.0, "cell_ang": [[4.24, 0.0, 0.0], [-1.413, 7.612, 0.0], [0.0, 0.0, 29.0]], "upper_face's_atoms_that_lack_neighbours": ["Co at 2.47 0.78 22.89; 6 neighbours; moved by +0.00 -0.07 -0.13; bonds -2.9%; d centre -2.05 eV; 1.88 μB", "Co at -1.06 7.29 22.61; 8 neighbours; moved by +0.00 +0.00 -0.08; bonds -1.6%; d centre -2.03 eV; 1.74 μB", "Co at 1.06 6.10 22.30; 9 neighbours; moved by -0.01 -0.01 -0.07; bonds -1.3%; d centre -2.10 eV; 1.69 μB", "Co at 3.18 4.93 22.01; 9 neighbours; moved by +0.00 +0.01 -0.04; bonds -0.9%; d centre -2.09 eV; 1.71 μB", "Co at 1.05 3.74 21.71; 9 neighbours; moved by -0.01 +0.00 -0.02; bonds -0.8%; d centre -2.10 eV; 1.73 μB", "Co at 3.17 2.57 21.44; 10 neighbours; moved by -0.01 +0.01 +0.02; bonds -0.3%; d centre -2.13 eV; 1.67 μB", "Co at 1.04 1.40 21.14; 11 neighbours; moved by -0.02 +0.02 +0.05; bonds -0.3%; d centre -2.26 eV; 1.65 μB"]}}, "terrace's_surface_energy_J_per_m2": {"r²SCAN+rVV10": 2.698, "PBEsol": 2.455, "RPBE": 1.836, "LDA": 2.682}, "terrace's_work_function_eV": {"r²SCAN+rVV10": 5.19, "PBEsol": 5.17, "RPBE": 4.81, "LDA": 5.44}, "bulk_lattices_ang": {"r²SCAN+rVV10": {"a": 3.503}, "PBEsol": {"a": 3.462}, "RPBE": {"a": 3.552}, "LDA": {"a": 3.426}}, "bulk_moments_muB": {"r²SCAN+rVV10": 1.88, "PBEsol": 1.62, "RPBE": 1.7, "LDA": 1.53}, "run_times": ["r²SCAN+rVV10 fit of a bulk lattice, in VASP (1 atoms): 258 s on 16 vCPUs (AMD EPYC).", "PBEsol fit of a bulk lattice, in VASP (1 atoms): 46 s on 16 vCPUs (Intel Xeon).", "RPBE fit of a bulk lattice, in VASP (1 atoms): 104 s on 16 vCPUs (AMD EPYC).", "LDA fit of a bulk lattice, in VASP (1 atoms): 99 s on 16 vCPUs (AMD EPYC).", "PBEsol relaxation of a slab, in VASP, 2 runs (39 to 54 atoms): 2,226 to 3,630 s each on 32 vCPUs (AMD EPYC).", "r²SCAN+rVV10 single point of a slab, in VASP (54 atoms): 27,257 s on 32 vCPUs (AMD EPYC).", "PBEsol relaxation of a slab, in VASP, 10 runs (4 to 13 atoms): 166 to 1,225 s each on 16 vCPUs (AMD EPYC, Intel Xeon).", "r²SCAN+rVV10 single point of a slab, in VASP, 12 runs (4 to 13 atoms): 410 to 7,332 s each on 16 vCPUs (AMD EPYC, Intel Xeon).", "PBEsol single point of a slab, in VASP, 3 runs (39 to 54 atoms): 5,010 to 10,557 s each on 32 vCPUs (AMD EPYC, Intel Xeon).", "PBEsol single point of a slab, in VASP, 12 runs (4 to 13 atoms): 155 to 1,333 s each on 16 vCPUs (AMD EPYC, Intel Xeon).", "RPBE single point of a slab, in VASP (54 atoms): 10,464 s on 32 vCPUs (AMD EPYC).", "RPBE single point of a slab, in VASP, 11 runs (4 to 13 atoms): 95 to 1,761 s each on 16 vCPUs (AMD EPYC, Intel Xeon).", "LDA single point of a slab, in VASP (54 atoms): 12,656 s on 32 vCPUs (AMD EPYC).", "LDA single point of a slab, in VASP, 13 runs (4 to 13 atoms): 125 to 2,178 s each on 16 vCPUs (AMD EPYC, Intel Xeon)."]}